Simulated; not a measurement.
{"material": "amorphous SiO₂/largely crystalline HfO₂ with an oxide layer of 50% Ga and 50% Ti", "family": "dipole layers between amorphous silica and largely crystalline hafnia", "design": {"dopant": "Ga", "codopant": "Ti", "share": 50}, "added_cations_1e14_per_cm2": {"Ga": 3.63, "Ti": 3.63}, "method": "Learned potentials made this structure. NEP89 quenched the two films, and PET-MAD relaxed them, and then, with every mass set to 25 u, melted the middle of the stack at 5000 K, held it at 3200 K for 4.5 ps, cooled it to 1400 K in 9 ps and then to 100 K, and relaxed it. r²SCAN at 500 eV (PAW, Γ point, dipole correction) then relaxed it for up to 12 steps, towards 0.12 eV/Å. Atoms tagged 0 stayed where the potentials put them, and those tagged 2 moved as one body. The undoped stacks' and crystalline oxides' values were calculated beforehand in the DFT code, with the same PAW files. A threshold shift is the vacuum step of a blank, which is the same stack with a layer of HfO₂, less this stack's.", "check_against_measurements": "This method missed its check: for six elements, differences between mean shifts were 0.32 V off, where 0.25 was allowed and predicting no change gives 0.44. That supports a large change's direction, and not its size. The other quantities are unchecked. No measured shift was compared for Ga. Measured with Ti alone, in other stacks: about +0.25 V for 1 nm of its oxide (Maeng et al., Applied Physics Letters 96, 082905, 2010).", "limits": "There is no silicon channel, gate metal or fixed charge, and the layer was put at the interface by hand. The potentials have no explicit long-range electrostatics. PET-MAD's energies favour large dipoles more than r²SCAN's do, so it probably exaggerates differences between layers. The slab's free faces can set its gap. The melt's height is fixed by an assumed volume for each oxide, which the added thickness mostly repeats.", "note": "This is one small glass. Its step scatters from glass to glass by 0.6 to 1.2 V, depending on the layer, so only the mean of many is a prediction. A state's shares are as the DFT code divides it among the atoms, and another division would give other shares.", "zero_of_the_shifts": "The blank only adds HfO₂ to HfO₂, which should shift nothing, yet its vacuum step lies 0.26 ± 0.05 V from that of the stack with no layer, for an unknown cause. So the zero of these shifts is unsure by about that much, and those from the blank were mostly more negative than the measured ones.", "threshold_shift_of_all_cells_V": {"mean": 0.102, "standard_error": 0.063, "cells": 127, "mean_from_the_stack_with_no_layer": 0.364}, "r2SCAN": {"vacuum_step_hafnia_less_silica_eV": -1.268, "slab_gap_eV": 3.053, "highest_filled_state_shares": {"Si": 0.0, "O": 0.95, "Hf": 0.04, "Ga": 0.0, "Ti": 0.01}, "lowest_empty_state_shares": {"Si": 0.0, "O": 0.2, "Hf": 0.01, "Ga": 0.02, "Ti": 0.76}, "threshold_shift_V": -0.707, "largest_force_left_eV_per_angstrom": 0.08, "dopants": {"Ga": {"effective_coordination_number": 3.98, "oxygen_bond_angstrom": 1.872, "share_of_its_oxygens_on_Si": 0.23, "share_of_its_oxygens_on_Hf": 0.69}, "Ti": {"effective_coordination_number": 5.1, "oxygen_bond_angstrom": 1.923, "share_of_its_oxygens_on_Si": 0.24, "share_of_its_oxygens_on_Hf": 0.65}}, "Si_O_Si_bridges": 44, "oxygens_on_one_Si": 8, "O_O_bonds": 0}, "structure_from_the_learned_potentials": {"cell_angstrom": [10.5, 10.5, 29.0], "elements": "Si Si O O O Si O Si Si O O Si O O Si O O O O O O Si O O Si Si Si Si O O O Si O O O O Si O Si O O O O O Si O O O Si O O Si O Si O O Si O O O Si O Si O O O O O Si O Si O O O O Hf O Hf O Hf O O Hf O Hf Hf O O Hf O O O Hf O Hf O Hf O O O Hf O Hf O Hf Hf O Hf O O O O O O O O O O O O Hf O O O O Hf Hf O O Hf O O O Hf Hf Hf O Hf O O Hf O O O O O Ga Ti O O O O Ti Ti O O Ga O Ga O O O O Ga Ti O", "tags": "0110110001000111101101101011110110011101111111001001001110100000110001002121111122221222211212122111112211122121112121212212121212222122211122111111111111111111111111", "positions_angstrom": [[5.265, 9.789, 6.258], [7.604, 5.72, 9.3], [1.015, 6.515, 13.566], [4.364, 3.748, 6.662], [8.679, 5.2, 10.426], [0.844, 2.307, 12.053], [2.082, 4.79, 7.313], [4.171, 7.804, 8.271], [0.012, 1.104, 6.984], [3.486, 9.567, 11.897], [4.382, 6.175, 7.99], [0.307, 8.926, 5.993], [2.952, 1.602, 7.467], [0.063, 1.622, 13.302], [9.341, 8.529, 11.385], [7.008, 2.908, 13.473], [6.755, 5.483, 12.557], [5.263, 8.869, 7.635], [10.246, 3.116, 11.17], [9.385, 10.035, 11.999], [6.665, 4.502, 8.783], [3.962, 8.076, 11.427], [1.78, 2.917, 9.229], [0.81, 10.486, 6.096], [9.98, 0.076, 13.405], [8.231, 9.89, 6.23], [1.236, 6.719, 11.994], [6.744, 6.912, 11.789], [2.122, 3.334, 12.263], [1.497, 0.941, 11.438], [0.596, 0.721, 8.483], [6.282, 3.925, 12.493], [7.834, 6.487, 15.887], [3.448, 6.298, 5.622], [4.139, 8.991, 5.331], [8.105, 7.746, 12.12], [3.037, 0.455, 11.226], [6.503, 3.278, 11.007], [2.056, 1.378, 8.801], [2.819, 6.999, 11.782], [9.164, 8.391, 9.799], [10.152, 3.903, 15.783], [6.653, 6.704, 10.176], [4.665, 3.92, 12.853], [10.152, 4.543, 10.394], [4.007, 1.656, 11.699], [1.498, 8.148, 5.202], [10.365, 4.466, 8.789], [6.812, 5.289, 16.185], [6.758, 9.815, 5.571], [2.825, 8.132, 7.412], [5.644, 3.552, 9.66], [8.307, 6.558, 8.082], [2.994, 7.885, 5.805], [4.103, 8.084, 9.83], [3.03, 0.37, 9.615], [3.681, 3.263, 11.752], [8.932, 0.849, 6.621], [0.344, 8.003, 11.626], [9.318, 9.075, 5.304], [3.603, 5.219, 6.882], [0.397, 2.699, 6.874], [4.455, 2.186, 7.269], [5.073, 0.924, 6.432], [4.16, 3.959, 10.321], [0.764, 5.505, 11.049], [5.297, 2.321, 8.668], [10.45, 8.149, 7.411], [1.056, 3.74, 7.983], [5.38, 7.74, 12.153], [9.045, 8.014, 8.241], [8.076, 9.159, 7.663], [2.015, 5.847, 23.738], [2.587, 6.186, 15.598], [9.011, 5.847, 23.735], [10.47, 10.203, 16.126], [7.429, 2.59, 18.541], [3.81, 6.02, 19.643], [1.083, 5.102, 17.868], [7.148, 0.817, 19.622], [9.004, 3.037, 23.794], [2.01, 0.596, 23.744], [0.262, 1.888, 23.372], [0.266, 0.635, 21.789], [9.053, 3.206, 17.308], [9.018, 9.726, 22.275], [9.016, 0.598, 23.746], [0.261, 3.361, 21.986], [3.763, 7.137, 23.371], [6.379, 5.13, 17.778], [5.487, 7.145, 19.851], [5.512, 8.286, 23.798], [7.243, 5.891, 19.539], [5.508, 0.596, 23.731], [1.876, 8.68, 18.455], [7.271, 0.629, 21.788], [2.014, 4.474, 22.267], [9.004, 5.04, 20.273], [1.945, 4.655, 20.159], [0.092, 6.702, 15.931], [5.409, 3.304, 18.39], [5.585, 9.897, 20.107], [9.008, 4.472, 22.269], [7.249, 5.883, 21.788], [0.264, 5.919, 19.576], [3.729, 0.668, 19.664], [5.466, 8.563, 16.257], [5.506, 4.476, 22.271], [2.015, 3.039, 23.795], [7.515, 7.576, 18.431], [2.013, 8.289, 23.797], [2.134, 7.146, 19.745], [1.906, 9.915, 20.147], [5.369, 1.903, 19.857], [7.267, 8.607, 21.986], [0.012, 2.687, 18.679], [5.508, 5.844, 23.749], [9.002, 0.072, 20.023], [3.751, 0.627, 21.783], [8.985, 9.017, 16.586], [5.514, 9.718, 22.267], [5.506, 3.037, 23.795], [10.447, 7.641, 18.594], [3.764, 8.603, 21.978], [5.14, 2.937, 16.236], [3.758, 1.887, 23.364], [2.066, 3.359, 18.511], [3.76, 3.351, 21.97], [5.609, 4.604, 20.106], [7.262, 7.136, 23.373], [0.266, 8.607, 21.976], [0.267, 5.884, 21.784], [7.256, 3.357, 21.976], [0.333, 0.912, 19.704], [0.266, 7.14, 23.366], [2.015, 9.725, 22.269], [3.767, 5.88, 21.787], [5.624, 8.592, 18.399], [3.762, 4.505, 18.327], [1.464, 8.761, 16.446], [7.258, 1.89, 23.367], [9.018, 8.287, 23.798], [2.113, 1.937, 19.984], [3.3, 0.65, 15.2], [5.429, 5.696, 15.423], [0.596, 9.586, 14.175], [7.702, 10.43, 16.251], [4.252, 6.989, 15.933], [3.648, 1.962, 18.019], [3.962, 7.173, 17.776], [7.494, 3.804, 15.942], [8.919, 0.143, 14.605], [9.08, 7.098, 17.105], [1.0, 5.005, 16.048], [6.242, 0.53, 15.248], [6.797, 10.296, 17.915], [4.571, 9.902, 15.346], [3.732, 9.665, 18.294], [3.479, 2.17, 16.102], [2.114, 3.334, 16.351], [9.019, 5.411, 17.97], [0.786, 0.018, 17.985], [9.059, 1.25, 16.782], [6.448, 2.4, 15.071], [1.62, 7.7, 14.895], [3.468, 8.323, 14.716]]}, "structure_after_r2SCAN": {"cell_angstrom": [10.5, 10.5, 29.0], "elements": "Si Si O O O Si O Si Si O O Si O O Si O O O O O O Si O O Si Si Si Si O O O Si O O O O Si O Si O O O O O Si O O O Si O O Si O Si O O Si O O O Si O Si O O O O O Si O Si O O O O Hf O Hf O Hf O O Hf O Hf Hf O O Hf O O O Hf O Hf O Hf O O O Hf O Hf O Hf Hf O Hf O O O O O O O O O O O O Hf O O O O Hf Hf O O Hf O O O Hf Hf Hf O Hf O O Hf O O O O O Ga Ti O O O O Ti Ti O O Ga O Ga O O O O Ga Ti O", "tags": "0110110001000111101101101011110110011101111111001001001110100000110001002121111122221222211212122111112211122121112121212212121212222122211122111111111111111111111111", "positions_angstrom": [[5.265, 9.789, 6.258], [7.594, 5.729, 9.299], [1.065, 6.782, 13.697], [4.364, 3.748, 6.662], [8.664, 5.213, 10.419], [0.818, 2.331, 12.052], [2.082, 4.79, 7.313], [4.171, 7.804, 8.271], [0.012, 1.104, 6.984], [3.433, 9.571, 11.901], [4.382, 6.175, 7.99], [0.307, 8.926, 5.993], [2.952, 1.602, 7.467], [0.029, 1.693, 13.319], [9.315, 8.591, 11.406], [6.935, 3.069, 13.634], [6.718, 5.537, 12.552], [5.263, 8.869, 7.635], [10.234, 3.128, 11.143], [9.326, 10.065, 12.124], [6.665, 4.502, 8.783], [3.918, 8.088, 11.422], [1.785, 2.918, 9.223], [0.81, 10.486, 6.096], [9.902, 0.174, 13.517], [8.231, 9.89, 6.23], [1.199, 6.808, 12.093], [6.711, 6.953, 11.766], [2.099, 3.351, 12.25], [1.466, 0.956, 11.455], [0.596, 0.721, 8.483], [6.24, 3.983, 12.538], [7.751, 6.8, 16.131], [3.448, 6.298, 5.622], [4.139, 8.991, 5.331], [8.069, 7.785, 12.097], [3.006, 0.47, 11.244], [6.481, 3.297, 11.061], [2.056, 1.378, 8.801], [2.778, 7.007, 11.77], [9.166, 8.435, 9.804], [10.094, 4.22, 16.032], [6.632, 6.72, 10.156], [4.617, 3.963, 12.857], [10.146, 4.58, 10.41], [3.979, 1.666, 11.732], [1.498, 8.148, 5.202], [10.365, 4.466, 8.789], [6.724, 5.603, 16.416], [6.758, 9.815, 5.571], [2.825, 8.132, 7.412], [5.651, 3.546, 9.678], [8.307, 6.558, 8.082], [2.994, 7.885, 5.805], [4.07, 8.097, 9.824], [3.023, 0.39, 9.635], [3.658, 3.276, 11.755], [8.932, 0.849, 6.621], [0.321, 8.081, 11.652], [9.318, 9.075, 5.304], [3.603, 5.219, 6.882], [0.397, 2.699, 6.874], [4.455, 2.186, 7.269], [5.073, 0.924, 6.432], [4.158, 3.948, 10.317], [0.664, 5.551, 11.212], [5.297, 2.321, 8.668], [10.45, 8.149, 7.411], [1.056, 3.74, 7.983], [5.342, 7.765, 12.129], [9.045, 8.014, 8.241], [8.076, 9.159, 7.663], [1.926, 6.253, 24.011], [2.503, 6.514, 15.841], [8.921, 6.253, 24.008], [10.393, 10.501, 16.304], [7.363, 2.915, 18.788], [3.722, 6.383, 19.906], [1.013, 5.457, 18.123], [7.061, 1.167, 19.885], [8.914, 3.444, 24.067], [1.92, 1.003, 24.017], [0.172, 2.295, 23.645], [0.176, 1.041, 22.062], [8.967, 3.517, 17.53], [8.928, 10.132, 22.548], [8.926, 1.004, 24.019], [0.171, 3.767, 22.259], [3.673, 7.543, 23.644], [6.34, 5.429, 18.02], [5.404, 7.51, 20.116], [5.423, 8.693, 24.071], [7.15, 6.246, 19.8], [5.419, 1.002, 24.004], [1.756, 9.052, 18.689], [7.181, 1.036, 22.061], [1.924, 4.88, 22.54], [8.914, 5.416, 20.536], [1.852, 5.029, 20.422], [0.016, 7.02, 16.123], [5.334, 3.643, 18.652], [5.5, 10.263, 20.367], [8.918, 4.878, 22.542], [7.159, 6.289, 22.061], [0.18, 6.277, 19.83], [3.643, 1.017, 19.929], [5.382, 8.9, 16.519], [5.416, 4.883, 22.544], [1.926, 3.445, 24.068], [7.426, 7.895, 18.653], [1.923, 8.695, 24.07], [2.052, 7.518, 19.969], [1.795, 10.285, 20.396], [5.285, 2.26, 20.121], [7.178, 9.013, 22.259], [-0.074, 3.013, 18.895], [5.418, 6.251, 24.022], [8.915, 0.437, 20.31], [3.661, 1.034, 22.056], [8.911, 9.342, 16.817], [5.424, 10.124, 22.54], [5.416, 3.443, 24.068], [10.35, 7.977, 18.823], [3.674, 9.01, 22.251], [5.088, 3.234, 16.494], [3.668, 2.294, 23.637], [1.987, 3.711, 18.778], [3.67, 3.757, 22.243], [5.539, 4.973, 20.366], [7.172, 7.542, 23.646], [0.176, 9.013, 22.249], [0.178, 6.29, 22.056], [7.166, 3.763, 22.249], [0.246, 1.259, 19.953], [0.176, 7.547, 23.639], [1.925, 10.131, 22.542], [3.677, 6.286, 22.06], [5.545, 8.941, 18.656], [3.691, 4.837, 18.62], [1.385, 9.085, 16.664], [7.169, 2.297, 23.64], [8.928, 8.693, 24.071], [2.02, 2.293, 20.241], [3.226, 0.968, 15.477], [5.337, 6.013, 15.671], [0.531, 9.737, 14.344], [7.621, 10.734, 16.488], [4.162, 7.314, 16.19], [3.567, 2.292, 18.283], [3.923, 7.476, 18.025], [7.418, 4.132, 16.121], [8.878, 0.338, 14.744], [8.993, 7.413, 17.343], [0.932, 5.331, 16.308], [6.167, 0.844, 15.499], [6.747, 10.627, 18.178], [4.492, 10.215, 15.584], [3.636, 9.992, 18.572], [3.411, 2.492, 16.376], [2.059, 3.673, 16.626], [8.974, 5.74, 18.217], [0.631, 0.336, 18.215], [8.967, 1.584, 16.912], [6.377, 2.723, 15.284], [1.518, 8.0, 15.079], [3.394, 8.642, 14.961]]}, "run_times": ["melt and quench of 2 cells with the learned potential PET-MAD, 64 runs (166 atoms): 3,446 to 5,649 s each on 4 vCPUs (AMD EPYC).", "r²SCAN relaxation, 128 runs (166 atoms): 92 to 744 s each on 16 vCPUs (AMD EPYC, Intel Xeon).", "HSE06 single point, 4 runs (166 atoms): 446 to 1,304 s each on 16 vCPUs (AMD EPYC, Intel Xeon)."]}